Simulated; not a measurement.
{"formula": "Rb3CePr2Se6", "space_group": "C2/m", "property": "Bader charges", "method": {"name": "r²SCAN+rVV10, with Bader's analysis of the density", "program": "our DFT code", "known_error": "In our tests on ten compounds of lanthanides with 4f in the core, our DFT code's charge on the lanthanide was 0.03 to 0.08 e higher than VASP's, and no other element's differed by more."}, "notes": ["A Bader charge is not an oxidation state: in a salt it's usually smaller, and in an alloy it also counts how the atoms share the space.", "Our own script averages the atoms' charges, and gives any maximum of the density on a bond between two like atoms of a non-metal or metalloid to those atoms.", "The remaining notes are on the crystal's structure and ground state.", "Pr is calculated as trivalent, with its 4f electrons held in the core, so their moment and levels are left out. Its PAW file is pslibrary's, regenerated with an added f projector that was set by agreement with VASP.", "r²SCAN leaves the 4f electron of trivalent Ce at the Fermi level, which can make an insulator a metal. A partly filled 4f shell has several states in r²SCAN, and a calculation can end in one that is up to 0.1 eV per atom above the lowest.", "r²SCAN+rVV10 can choose the wrong magnetic order, or give one to a crystal that really has none."], "caution": "The crystal's structure or ground state is in some doubt; see the notes after the results.", "structure": {"cell": {"a": 7.585, "b": 13.137, "c": 8.297, "beta": 107.74}, "sites": [["Rb", "2a", 0, 0, 0], ["Rb", "4g", 0, 0.3331, 0], ["Ce", "2d", 0, 0.5, 0.5], ["Pr", "4h", 0, 0.1666, 0.5], ["Se", "4i", 0.2353, 0, 0.7044], ["Se", "8j", 0.2346, 0.3336, 0.7044]], "relaxed_in": "r²SCAN+rVV10", "starting_structure": "a calculated one from the Alexandria database"}, "values": {"mean_charges_e": {"Rb": 0.79, "Ce": 1.82, "Pr": 1.9, "Se": -1.33}, "mean_basin_volumes_Å3": {"Rb": 28.8, "Ce": 21.6, "Pr": 21.1, "Se": 40.6}}, "ground_state": {"method": "r²SCAN+rVV10", "program": "our DFT code", "energy_above_hull_meV_per_atom": 0, "magnetic_order_without_the_4f_moments_of_Pr": "ferromagnetic", "kind_of_order_is_decided_in_this_method": false}, "notes_on_the_results": {"notes": ["The remaining notes are on the crystal's structure and ground state.", "The magnetic order is undecided, since the lowest states are too close to rank with confidence. The spins lie 7.6 Å or more apart and hardly couple, so they would be paramagnetic at all but the lowest temperatures.", "Beside the open 4f shell of trivalent Ce, the gap in r²SCAN+rVV10 usually opens at the 4f levels, and one of this size was typically a third of HSE06's in our tests."]}, "run_times": {"this_property": ["Our DFT code, r²SCAN+rVV10 single point with Bader charges (12 atoms, 100 k-points, spin-polarised): 46 s on 16 vCPUs (Intel Xeon)."]}}